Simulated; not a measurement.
{"formula": "C6H6O2S", "space_group": "P2_1/c", "property": "effective masses", "method": {"name": "r²SCAN+rVV10 without spin–orbit coupling or phonons, as the bare bands' conductivity masses, averaged over each edge's carriers at 300 K", "program": "The DFT code and BoltzTraP2 26.3.1"}, "notes": ["A carrier's mass is the harmonic mean over directions.", "The distance to the next band is the least at one k-point, among the states within 0.1 eV of the edge.", "Coordinates of k are in the reciprocal axes of the conventional cell.", "The remaining notes are on the crystal's structure and ground state.", "In a crystal of molecules, the gap in r²SCAN+rVV10 was typically 35 to 45% narrower than by G₀W₀ in our tests."], "caution": "Some of these results are doubtful; see the notes after them.", "values": {"electron_mass_mₑ": 4.2, "electron_masses_by_direction_mₑ": {"at 2° from a": 1.8, "along b": 9.2, "at 2° from the normal to the ab plane": 22}, "electron_density_of_states_mass_mₑ": 5.4, "effective_density_of_conduction_states_at_300_K_per_cm3": 3.2e+20, "conduction_bottom_at": "zone-boundary point k = (0.5, 0, 0)", "distance_to_the_next_conduction_band_eV": 0.0, "hole_mass_mₑ": 7.4, "hole_masses_by_direction_mₑ": {"along [10−1]": 4.5, "at 21° from the normal to the bc plane": 11, "along b": 12}, "hole_density_of_states_mass_mₑ": 7.7, "effective_density_of_valence_states_at_300_K_per_cm3": 5.3e+20, "valence_top_at": "near k = (0.24, 0, −0.49)", "distance_to_the_next_valence_band_eV": 0.0}, "structure": {"cell": {"a": 5.329, "b": 8.504, "c": 13.486, "beta": 99.88}, "sites": [["C", "4e", 0.0661, 0.1331, 0.3066], ["C", "4e", 0.0756, 0.7164, 0.5335], ["C", "4e", 0.1269, 0.1819, 0.4797], ["C", "4e", 0.1353, 0.7321, 0.2117], ["C", "4e", 0.2204, 0.6877, 0.6315], ["C", "4e", 0.2941, 0.1435, 0.5755], ["H", "4e", 0.1453, 0.0677, 0.2503], ["H", "4e", 0.224, 0.1958, 0.639], ["H", "4e", 0.2312, 0.7527, 0.7885], ["H", "4e", 0.2863, 0.575, 0.4791], ["H", "4e", 0.3106, 0.0164, 0.5863], ["H", "4e", 0.4859, 0.1884, 0.5742], ["O", "4e", 0.1398, 0.6437, 0.4531], ["O", "4e", 0.1921, 0.1061, 0.3996], ["S", "4e", 0.4707, 0.5642, 0.6459]], "relaxed_in": "r²SCAN+rVV10", "starting_structure": "a measured one from the Crystallography Open Database"}, "ground_state": {"method": "r²SCAN+rVV10", "program": "dft", "energy_above_hull_meV_per_atom": 239, "magnetic_order": "none"}, "notes_on_the_results": {"notes": ["HSE06 puts the valence top at zone-boundary point k = (0.5, 0.5, −0.5), so the holes' masses may differ from these."], "on_the_method": {"known_error": "We have no test on crystals of molecules or on bands as narrow as its electrons' and holes', whose masses depend strongly on the functional, and whose real carriers often hop as small polarons."}}, "run_times": {"this_property": ["r²SCAN+rVV10 single point with band energies, 6 runs (60 atoms, 20 k-points): from 8 s (bands at 1 k-point) to 56 s (bands at 320 k-points) on 16 vCPUs (AMD EPYC), summing to 3.0 min.", "BoltzTraP2, band interpolation and Boltzmann transport (60 atoms, 10 bands, 335 irreducible k-points): 3 s on 4 vCPUs (AMD EPYC).", "Together these used 48 vCPU-minutes."]}}